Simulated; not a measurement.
{"formula": "LiCeCuS3", "space_group": "P2_1/m", "property": "spin–orbit splittings at the band edges", "method": {"name": "r²SCAN with spin–orbit coupling", "program": "dft", "known_error": "In our tests on 11 semiconductors with no atom heavier than tellurium, r²SCAN's split-off energies were typically 5% under the measured ones (in Carrier and Wei, arXiv:cond-mat/0403409), while its gaps are usually too narrow, and its spin splittings have had only one test against measurement (Sakano et al., arXiv:1205.3005)."}, "notes": ["The bands, and so the gap, were made self-consistent with spin–orbit coupling, with no atom moved.", "The crystal has an inversion, which with time reversal keeps every level twofold, so no band's spins are split.", "Coordinates of k are in the reciprocal axes of the conventional cell.", "The remaining notes are on the crystal's structure and ground state.", "r²SCAN leaves the 4f electron of trivalent Ce at the Fermi level, which can make an insulator a metal. A partly filled 4f shell has several states in r²SCAN, and a calculation can end in one that is up to 0.1 eV per atom above the lowest.", "r²SCAN puts Cu's and Ag's filled d levels too high, so such a compound's gap is typically 0.6 to 1.1 eV too narrow, and can close."], "caution": "The crystal's structure or ground state is in some doubt; see the notes after the results.", "values": {"r²SCAN_gap_without_the_coupling_eV": 0.4, "r²SCAN_gap_with_the_coupling_eV": 0.31, "valence_top_at": "Γ", "conduction_bottom_at": "near k = (0, 0.42, 0.5)", "valence_spin_splitting_meV": 0, "valence_spin_splitting_coefficient_α_eV_Å": 0, "conduction_spin_splitting_meV": 0, "conduction_spin_splitting_coefficient_α_eV_Å": 0}, "structure": {"cell": {"a": 7.559, "b": 3.766, "c": 8.274, "beta": 103.22}, "sites": [["Li", "2e", 0.1513, 0.25, 0.1476], ["Ce", "2e", 0.6913, 0.25, 0.2321], ["Cu", "2e", 0.5958, 0.25, 0.5918], ["S", "2e", 0.081, 0.25, 0.8373], ["S", "2e", 0.2697, 0.25, 0.4935], ["S", "2e", 0.5892, 0.25, 0.8647]], "relaxed_in": "r²SCAN", "starting_structure": "a calculated one from the Alexandria database"}, "ground_state": {"method": "r²SCAN", "program": "dft", "energy_above_hull_meV_per_atom": 33, "magnetic_order": "none"}, "notes_on_the_results": {"notes": ["Without the coupling, neither edge is a threefold level that lies clear of the other bands, so no split-off energy is given.", "The remaining notes are on the crystal's structure and ground state.", "Its Ce comes out tetravalent, with no moment, which is doubtful in a compound without N, O, F or Cl: in our tests Ce was trivalent in all 30 such compounds that had a gap and a measured structure, though most of their formulas ask for that. So the real crystal, if it exists, may have moments on Ce, and then a narrower gap or none, whatever the method's usual error."]}, "run_times": {"this_property": ["r²SCAN+SOC single point with band energies (12 atoms, 72 k-points, with a search for the band edges over many further k-points): 8 s on 16 vCPUs (AMD EPYC)."]}}